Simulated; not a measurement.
{"formula": "Zr3N4", "space_group": "I-43d", "property": "band gap under pressure", "method": {"name": "r²SCAN, from cells of slightly less and more volume with the shape and atoms relaxed, at 0 K", "program": "dft", "known_error": "In our tests of r²SCAN on nine mostly stiff crystals without moments, the gap's dE/d ln V was on average 1.0 eV from the measured one and its dE/dP 7 meV per GPa, though a soft crystal's error per GPa can be many times that."}, "notes": ["The remaining notes are on the crystal's structure and ground state.", "The measured crystal that matches it was made under high pressure, and may be only metastable at normal pressure.", "A real form can lie above another if it is made at high pressure or temperature. DFT can also misrank two forms, as r²SCAN puts rutile above anatase, and hcp Co above bcc."], "caution": "Some of these results are doubtful; see the notes after them.", "values": {"gap_slope_with_pressure_meV_per_GPa": null, "gap_slope_with_log_volume_eV": null, "least_direct_gap_slope_with_log_volume_eV": null, "hydrostatic_bulk_modulus_GPa": 194}, "measured": ["The measured bulk modulus is 217 ± 20 GPa, corrected for porosity, by picosecond laser ultrasonics, on a porous, oxygen-bearing polycrystal (quoted by Zerr, Science and Technology of Advanced Materials, 2026).", "Crystals usually soften as they warm, so a modulus that is measured at room temperature tends to lie below the true one at 0 K.", "Measured: bulk modulus 219 GPa (cubic (c-Zr3N4)).", "Measured: bulk modulus 224 GPa (cubic)."], "structure": {"cell": {"a": 6.777}, "sites": [["Zr", "12a", 0.375, 0, 0.25], ["N", "16c", 0.0645, 0.0645, 0.0645]], "relaxed_in": "r²SCAN", "starting_structure": "a measured one from the Crystallography Open Database"}, "ground_state": {"method": "r²SCAN", "program": "dft", "energy_above_hull_meV_per_atom": 61, "band_gap_eV": 1.01, "magnetic_order": "none"}, "notes_on_the_results": {"notes": ["With 2% less and more volume (steps of 0.02 in ln V), and the shape and atoms relaxed, the pressure changes by +4.26 and −3.51 GPa, which is a bulk modulus of 194 GPa.", "The r²SCAN gap changes by +1 meV when squeezed and by +44 meV when stretched. Those make no single slope. The squeezed side alone gives a dE/d ln V of −0.06 eV and the stretched side 2.18, and neither counts as a result.", "The least direct gap changes by +1 meV when squeezed and by +44 meV when stretched. Those make no single slope. The squeezed side alone gives a dE/d ln V of −0.06 eV and the stretched side 2.18, and neither counts as a result.", "The remaining notes are on the crystal's structure and ground state.", "The crystal lies 61 meV per atom above another structure of this formula, one from the Materials Project in space group Pnma.", "At its size, the gap in r²SCAN is typically 20 to 40% too narrow, by our tests, and can be under half the real one."]}, "run_times": {"this_property": ["r²SCAN relaxation in a fixed cell, 3 runs (14 atoms, 7×7×7 k-mesh): from 9 s (3 steps) to 16 s (4 steps) on 16 vCPUs, summing to 35 s.", "r²SCAN single point with band energies, 3 runs (14 atoms, 4×4×4 k-mesh, bands at 22 k-points): 8 to 17 s each on 4 vCPUs, summing to 41 s.", "Together these used 12 vCPU-minutes."]}}